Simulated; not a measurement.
{"subject": "Diffusion of one Pb adatom on Ir(100)", "series": ["Adatoms on Ir(100), in which the adatom changes", "Pb adatoms on metals' fcc (100) faces, in which the substrate's metal changes"], "substrate": "The cell has Ir₈₀ and one adatom, in 10.84 × 10.84 Å at 90°, and is 23.2 Å high. It was cut from the fcc crystal (a = 3.834 Å in r²SCAN+rVV10), with close-packed rows along x, and its lowest 32 atoms are held. The clean slab was relaxed in each semilocal method, also from one random shake, which found nothing lower by over 0.02 eV. No other reconstruction was tried, whatever the real face does.", "method": {"r²SCAN+rVV10": "Plane-wave PAW in the DFT code, with a cutoff of 570 eV (the middle of a smooth one), 3 × 3 k-points centred on Γ, Gaussian smearing of 0.15 eV extrapolated to zero, and a dipole correction. Sites and saddles were run without spin, unless a test of each found a lower magnetic state. Each site and saddle is converged to 0.03 eV/Å on DFT's own forces, and each saddle's DFT curvature along its path is negative or nearly zero, unless a doubt says otherwise. Forces had an SCF tolerance of 1e-6 eV an atom, which is looser than the default. Each energy had the default, and the program's search for lower electronic states.", "PBEsol": "Converged in the same way at its own lattice constant (-0.1%), with a cutoff of 420 eV. Its points began at r²SCAN+rVV10's, and it had no search of its own for other sites or paths.", "RPBE": "Converged in the same way at its own lattice constant (+1.4%), with a cutoff of 420 eV. Its points began at r²SCAN+rVV10's, and it had no search of its own for other sites or paths.", "search": "The learned potential PET-MAD-S v1.6.0 and then PET-OMAD-S v1.0.0, corrected to this case's 9 r²SCAN+rVV10 points, proposed the structures. From 5 unlike places it found 1 site and traced 1 path between sites, and 2 exchanges with one surface atom, of which DFT followed the lowest if it came within about 0.6 eV of the hops. Every energy here is DFT's, but which sites a saddle joins, and the stability of each point in other directions, rest on that corrected potential. An exchange that DFT didn't follow can still end far below the adatom's lowest site.", "left_out": "The energies have no zero-point or thermal part, and no spin–orbit coupling. The cell is neutral, and the surface has no defects but those named."}, "known_errors": ["Against 87 measured barriers on flat faces, mostly of metals, r²SCAN+rVV10's median error is 26% (0.08 eV), more often too high than too low, which misses our mark of 20%. Between cases that share an adatom or a substrate and differ by over 0.1 eV, it has the right order in 169 of 186 pairs, with a mean error of 47% of the mean difference. The measurements have errors too, and those of different laboratories sometimes differ severalfold. On the 67 that all three have, the median errors are 25% in r²SCAN+rVV10, 26% in PBEsol and 19% in RPBE.", "Against 26 measured adsorption energies of metal atoms, nearly all on metals, r²SCAN+rVV10's median error is 26% (0.53 eV; always guessing the measured median gives 15%), and it binds too strongly in 21. That misses our mark of 10%.", "A harder search from other starts, begun on another potential, was made for 24 random cases of this sort. It changed none of 31 barriers by over 0.03 eV, and 2 more had a value in only one of the searches. Rearranged structures are only met by chance, and it met one over 0.1 eV below the usual search's lowest in 1 of those cases. In one its lowest site was 1.6 eV (20%) higher.", "In 15 random cases on flat metals, two more layers with a finer k-mesh and more vacuum changed barriers by a mean of 0.01 eV (2% of their mean size) and at most 0.03 eV, and adsorption energies by a mean of 0.04 eV (1% or less of their mean size) and at most 0.14 eV. In 1 case the larger cell gave no barrier. In one more the two cells' lowest sites were unlike structures, 2.8 eV apart.", "In 11 random cases on flat metals, a wider cell changed barriers by a mean of 0.01 eV (3% of their mean size) and at most 0.07 eV, and adsorption energies by a mean of 0.04 eV (1% of their mean size) and at most 0.11 eV. In one more the two cells' lowest sites were unlike structures, 1.1 eV apart."], "meanings": "An adsorption energy is from the clean slab and the free atom, and is negative where the atom binds. A barrier for hopping is the highest saddle on the lowest route that was found from the adatom's lowest site to a copy of it, less that site's energy. A structure counts as rearranged, and not as a site, if an atom of the slab has left its place, or if the adatom lies over 2 Å below where it would touch the slab from above (by covalent radii).", "energies_eV": {"barrier for hopping, in the easiest direction": {"r²SCAN+rVV10": 0.543, "PBEsol": 0.562, "RPBE": 0.457}, "adsorption energy": {"r²SCAN+rVV10": -5.507, "PBEsol": -5.519, "RPBE": -4.552}}, "agreement_between_methods": ["The barrier for hopping spans 0.105 eV among these 3 methods, or 20% of their mean size.", "The adsorption energy spans 0.967 eV among these 3 methods, or 19% of their mean size.", "They agree on the sign of each energy that more than one of them gives."], "rates_per_second": {"about": "At 25, 100, 250 and 400 °C, for crossing one copy of that saddle from the site that its barrier counts from, by transition-state theory with no tunnelling or recrossing. Every method takes r²SCAN+rVV10's prefactors, which treat the adatom alone, on a held slab, as a quantum harmonic oscillator. The prefactors haven't been checked against measurements, and an error of 0.1 eV in a barrier changes a rate 49-fold at 25 °C and 5.6-fold at 400 °C.", "hopping, in the easiest direction": {"prefactor": "1.5e12, 1.5e12, 1.5e12, 1.5e12 (from vibrations of 1.7, 1.7 and 3.2 THz at the site, and 1.7 and 3.7 THz across the saddle)", "r²SCAN+rVV10": "9.7e2, 6.8e4, 8.6e6, 1.3e8", "PBEsol": "4.6e2, 3.8e4, 5.6e6, 9.1e7", "RPBE": "2.8e4, 9.8e5, 5.8e7, 5.5e8", "fastest_over_slowest": "60, 26, 10, 6.1"}}, "routes_in_r²SCAN+rVV10": {"barrier for hopping, in the easiest direction": "Routes of this height span the whole plane. On the corrected potential one of them has 1 move, of 2.7 Å, and advances by (0.0, 2.7) Å."}, "sites_and_saddles_in_r²SCAN+rVV10": {"lowest site": {"place": "a fourfold hollow", "nearest_neighbours_A": "3 Ir at 2.86, 1 Ir at 2.87", "height_over_the_clean_slab's_outermost_atom_A": 2.13, "most_displaced_atom_of_the_slab": "Ir, by 0.02 Å", "adatom's_Bader_charge_e": 0.6, "adatom's_Hirshfeld_moment_muB": 0.0, "change_in_the_work_function_eV": -0.46, "atoms_around_the_adatom_A": "Pb 0.00 0.00 0.00; Ir -1.36 -1.36 -2.11; Ir -1.36 1.37 -2.11; Ir 1.37 -1.36 -2.11; Ir 1.37 1.37 -2.11; Ir 0.01 0.00 -3.94"}, "saddle of the hop": {"energy_over_the_lowest_site_eV": 0.543, "place": "a bridge", "nearest_neighbours_A": "2 Ir at 2.71", "height_over_the_clean_slab's_outermost_atom_A": 2.34, "most_displaced_atom_of_the_slab": "Ir, by 0.01 Å", "adatom's_Bader_charge_e": 0.67, "adatom's_Hirshfeld_moment_muB": 0.0, "change_in_the_work_function_eV": -0.62, "adatom's_rough_share_of_the_motion_along_the_path": 0.99, "atoms_around_the_adatom_A": "Pb 0.00 0.00 0.00; Ir 1.37 0.00 -2.34; Ir -1.37 0.00 -2.34; Ir 1.36 2.71 -2.33; Ir -1.36 2.71 -2.33; Ir 1.36 -2.72 -2.33; Ir -1.36 -2.72 -2.33"}}, "clean_surface": {"work_function_eV": {"r²SCAN+rVV10": 5.73, "PBEsol": 5.68, "RPBE": 5.4}, "top_layer's_d_band_centre_from_the_Fermi_level_eV": {"r²SCAN+rVV10": {"Ir": -2.19}}}, "free_atom": {"moment_muB": {"r²SCAN+rVV10": 2.0, "PBEsol": 2.0, "RPBE": 2.0}, "has_fractional_occupations_in": ["PBEsol"]}, "run_times": ["r²SCAN+rVV10 relaxation of a bulk metal in the DFT code (1 atoms): 12 s on 8 vCPUs (AMD EPYC).", "r²SCAN+rVV10 relaxation of a clean slab (80 atoms): 676 s on 16 vCPUs (AMD EPYC).", "search for sites and paths on the learned potential PET-MAD-S v1.6.0 (81 atoms): 125 s on 8 vCPUs (AMD EPYC).", "r²SCAN+rVV10 single points that steer the search in the DFT code, 2 runs (81 atoms): 13 to 18 s each on one H100.", "search for sites and paths on the learned potential PET-OMAD-S v1.0.0, corrected to the DFT points so far, 2 runs (81 atoms): 112 to 146 s each on 8 vCPUs (AMD EPYC).", "r²SCAN+rVV10 points that settle a minimum, and its search for lower states, in the DFT code (81 atoms): 48 s on one H100.", "r²SCAN+rVV10 points that settle a saddle, and its search for lower states, in the DFT code (81 atoms): 55 s on one H100.", "r²SCAN+rVV10 single point of a clean slab, with the search for lower states, in the DFT code (80 atoms): 773 s on 16 vCPUs (AMD EPYC).", "r²SCAN+rVV10 states of a free atom in the DFT code (1 atoms): 298 s on 8 vCPUs (AMD EPYC).", "r²SCAN+rVV10 single points for the adatom's vibrations in the DFT code, 2 runs (81 atoms): 28 to 31 s each on one H100.", "PBEsol relaxation of a bulk metal in the DFT code (1 atoms): 8 s on 8 vCPUs (AMD EPYC).", "PBEsol relaxation of a clean slab, 2 runs (80 atoms): 42 to 250 s each on 16 vCPUs (AMD EPYC).", "PBEsol single point of a clean slab, with the search for lower states, in the DFT code (80 atoms): 277 s on 16 vCPUs (AMD EPYC).", "PBEsol states of a free atom in the DFT code (1 atoms): 67 s on 8 vCPUs (AMD EPYC).", "PBEsol points that settle a minimum, and its search for lower states, in the DFT code (81 atoms): 26 s on one H100.", "PBEsol points that settle a saddle, and its search for lower states, in the DFT code (81 atoms): 30 s on one H100.", "RPBE relaxation of a bulk metal in the DFT code (1 atoms): 9 s on 8 vCPUs (AMD EPYC).", "RPBE relaxation of a clean slab, 2 runs (80 atoms): 30 to 284 s each on 16 vCPUs (AMD EPYC).", "RPBE single point of a clean slab, with the search for lower states, in the DFT code (80 atoms): 300 s on 16 vCPUs (AMD EPYC).", "RPBE states of a free atom in the DFT code (1 atoms): 34 s on 8 vCPUs (AMD EPYC).", "RPBE points that settle a minimum, and its search for lower states, in the DFT code (81 atoms): 29 s on one H100.", "RPBE points that settle a saddle, and its search for lower states, in the DFT code (81 atoms): 43 s on one H100."]}